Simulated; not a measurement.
{"formula": "La2FeRuAs2O2", "space_group": "P-4m2", "property": "Bader charges", "method": {"name": "r²SCAN, with Bader's analysis of the density", "program": "our DFT code", "known_error": "In our tests on over 100 crystals, our DFT code's and VASP's mean charges of an element differed by 0.01 e in the median, and by about 0.3 e at most, in perchlorates, where our DFT code's match a calculation with all the electrons."}, "notes": ["A Bader charge is not an oxidation state: in a salt it's usually smaller, and in an alloy it also counts how the atoms share the space.", "Our own script averages the atoms' charges, and gives any maximum of the density on a bond between two like atoms of a non-metal or metalloid to those atoms.", "Electrons between the atoms, as in an electride, count as an atom's unless the density has a maximum there.", "The remaining notes are on the crystal's structure and ground state.", "r²SCAN can give a metal moments that are too large, or that the real one lacks, and can choose the wrong order."], "caution": "The crystal's structure or ground state is in some doubt; see the notes after the results.", "values": {"mean_charges_e": {"La": 2.0, "Fe": 0.51, "Ru": -0.27, "As": -0.77, "O": -1.35}, "mean_basin_volumes_Å3": {"La": 19.5, "Fe": 12.8, "Ru": 19.1, "As": 23.6, "O": 13.3}}, "structure": {"cell": {"a": 4.076, "c": 8.727}, "sites": [["La", "2g", 0, 0.5, 0.36], ["Fe", "1a", 0, 0, 0], ["Ru", "1b", 0.5, 0.5, 0], ["As", "2g", 0, 0.5, 0.8492], ["O", "1c", 0.5, 0.5, 0.5], ["O", "1d", 0, 0, 0.5]], "relaxed_in": "r²SCAN", "starting_structure": "a calculated one from the Alexandria database"}, "ground_state": {"method": "r²SCAN", "program": "our DFT code", "energy_above_hull_meV_per_atom": 40, "magnetic_order": "antiferromagnetic"}, "notes_on_the_results": {"notes": ["The remaining notes are on the crystal's structure and ground state.", "The ground state's bands, in r²SCAN, touch or overlap only slightly, and that functional can close a real gap."]}, "run_times": {"this_property": ["Our DFT code, r²SCAN single point with Bader charges (16 atoms, 147 k-points, spin-polarised): 2.0 min on 4 vCPUs (AMD EPYC)."]}}